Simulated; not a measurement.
{"formula": "Sr2MgIr2", "space_group": "Immm", "property": "optical response and colour of a metal", "method": {"name": "r²SCAN", "program": "dft", "known_error": "In our tests on 21 metals, its reflectance near 633 nm missed the measured one by 4 percentage points in the median, but by 19 to 28 in copper, TiN and AuAl₂, and in an earlier test by 38 in VN."}, "notes": ["The spectrum is that of independent particles, without local fields or spin–orbit coupling. The free electrons' damping isn't calculated, but taken as 0.1 eV. The transitions between bands are smeared by 0.1 eV, and their lifetimes, which would smooth peaks and dips, are left out.", "A reflectance is a flat surface's at normal incidence, and the colour is that of its mirror reflection in daylight. They and ε are means over polarisations. The film is free-standing and has that mean ε, and the sunlight is AM1.5G. The sphere is far smaller than the wavelength, and a value for a range is a mean over photon energy. The dip is the lowest clear local minimum from 390 to 750 nm, and its place is only rough.", "These are the figures of the magnetic order that is given, and can change much with that order. The plasma energy and colour can be far off if the moments are false.", "The lowest plasmon is taken as the first energy at which ε₁ rises through zero with an ε₂ under 2, or under 5 if that zero is sharp. The strongest peak of energy loss can lie far higher. Over 8 eV ε₁ often grazes zero, so the plasmon can be many eV wide, and another zero could have counted. Its energy hasn't been tested against measurement.", "The remaining notes are on the crystal's structure and ground state.", "The magnetic orders were compared without spin–orbit coupling, which is strong on Ir, and can change which is lowest."], "caution": "The crystal's structure or ground state is in some doubt; see the notes after the results.", "values": {"unscreened_plasma_energy_of_free_electrons_eV": 3.81, "least_unscreened_plasma_energy_over_polarisations_eV": 2.71, "polarisation_of_plasmon_and_onset": "along b", "lowest_plasmon_eV": 8.04, "interband_onset_eV": null, "reflectance_percent": {"450 nm": 41, "550 nm": 45, "633 nm": 47, "650 nm": 47}, "permittivity_at_633_nm": {"ε1": 1.3, "ε2": 13}, "dip_in_reflectance": {"wavelength_nm": 420, "reflectance_percent": 40}, "interband_ε2": {"0.5 eV": 33, "0.75 eV": 18, "1 eV": 13, "1.25 eV": 14, "1.5 eV": 14, "2 eV": 13, "3 eV": 9.5, "5 eV": 4.9}, "colour_CIELAB": {"L*": 73, "a*": 1, "b*": 4, "C*": 4}, "sunlight_absorbed_by_an_opaque_piece_percent": 51, "daylight_through_a_10_nm_film_percent": 36, "width_of_hyperbolic_range_eV": 0.0, "absorption_of_a_small_sphere_in_water_um2_per_um3": {"400 to 700 nm": 18, "700 to 1350 nm": 6.6}, "mean_interband_ε2_from_800_to_2500_nm": 17}, "structure": {"cell": {"a": 4.482, "b": 5.587, "c": 9.57}, "sites": [["Sr", "4i", 0, 0, 0.3017], ["Mg", "2b", 0, 0.5, 0.5], ["Ir", "4g", 0, 0.2714, 0]], "relaxed_in": "r²SCAN", "starting_structure": "a calculated one from the Alexandria database"}, "ground_state": {"method": "r²SCAN", "program": "dft", "energy_above_hull_meV_per_atom": 46, "magnetic_order": "ferromagnetic", "kind_of_order_is_decided_in_this_method": false}, "notes_on_the_results": {"notes": ["The free electrons' plasma energy is 3.81 eV (3.1 along a, 5.1 along b and 2.7 along c). The plasmon is given for light polarised along b, where the crystal conducts best. That polarisation's ε₁ first rises through zero at 7.17 eV, but with an ε₂ of 2.2 that is too damped to count as a plasmon. With such a loss a zero counts only if its width is under a fifth of its energy, and this one's width is 6.06 eV. The lowest zero that is sharp, or has little loss, is the plasmon at 8.04 eV.", "For light polarised along b, the ε₂ of the transitions between bands is already over 1 at 0.3 eV, the lowest energy that is looked at, so no onset is given. A clear window, in which it stays under 1 just above the plasmon, is looked for only where the plasmon lies under 5 eV.", "At 633 nm, by axis, ε is 6.2 + 16i along a, −7.7 + 13i along b and 5.6 + 8.9i along c. Depending on the polarisation, it reflects 46% along a, 61% along b and 34% along c, a contrast of 27 points.", "The absorption of a small sphere of it in water has no strong, clear peak between 0.5 and 5 eV, but rises to 109 μm² per μm³ by 5 eV. The sphere's plasmon needs ε₁ near −3.5 and a small ε₂.", "From 0.72 eV to 4.23 eV, ε₁ is negative for one polarisation and positive for another, and that is the widest of several such stretches. But to count as hyperbolic it has to be larger in size than ε₂ in both, and no such range is 0.05 eV wide. Within that stretch it comes nearest at 1.16 eV, where ε is 6.9 + 12i along a, −15 + 21i along b and 7.2 + 10i along c.", "The remaining notes are on the crystal's structure and ground state.", "The magnetic order is undecided, since the lowest states are too close to rank with confidence. DFT often gives a metal weak moments that the real one lacks, so this one's may not be real.", "Spin–orbit coupling takes the ground state's largest spin moment from 0.33 to 0.22 μB."]}, "run_times": {"this_property": ["r²SCAN single point with independent-particle optics (5 atoms, 960 k-points, 480-point k-mesh for the optics, 87 bands, k·p interpolation between the k-points, spin-polarised): 53 s on 16 vCPUs (AMD EPYC)."]}}